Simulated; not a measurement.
{"formula": "ZrS2", "space_group": "P6_3mc", "property": "electric field gradients and quadrupole couplings", "method": {"name": "r²SCAN+rVV10", "program": "dft", "known_error": "In our tests on 74 crystals, 83 quadrupole couplings of various elements lay typically 10% from the measured ones, and within 25% four times in five, though small ones can be far off."}, "notes": ["The gradients are for atoms at rest. Vzz is the tensor's principal value of largest size. A coupling is the size of eQVzz/h, for the isotope's tabulated quadrupole moment Q (Stone, IAEA, INDC(NDS)-0833, 2021). A site's number counts its element's sites in the structure's order.", "The remaining notes are on the crystal's structure and ground state.", "The gap in r²SCAN+rVV10 is typically 20 to 30% too narrow, by our tests."], "values": {"sites": {"Zr": {"Vzz_1e21_V_per_m2": -0.46, "asymmetry": 0.01, "isotope": "91Zr", "quadrupole_coupling_size_MHz": 1.95, "highest_NQR_line_MHz": 0.585}, "S1": {"Vzz_1e21_V_per_m2": -0.146, "asymmetry": 0.0, "Vzz_axis": "along c", "isotope": "33S", "quadrupole_coupling_size_MHz": 0.245, "highest_NQR_line_MHz": 0.123}, "S2": {"Vzz_1e21_V_per_m2": -0.2, "asymmetry": 0.01, "Vzz_axis": "along c", "isotope": "33S", "quadrupole_coupling_size_MHz": 0.342, "highest_NQR_line_MHz": 0.171}}}, "structure": {"cell": {"a": 3.677, "c": 11.854}, "sites": [["Zr", "2b", "1/3", "2/3", 0], ["S", "2a", 0, 0, 0.1216], ["S", "2b", "1/3", "2/3", 0.3785]], "relaxed_in": "r²SCAN+rVV10", "starting_structure": "a calculated one from the Open Quantum Materials Database"}, "ground_state": {"method": "r²SCAN+rVV10", "program": "dft", "energy_above_hull_meV_per_atom": 0, "magnetic_order": "none"}, "notes_on_the_results": {"notes": ["By Löwdin's projections, S1's p orbital along the axis of Vzz holds 1.56 electrons, and the two across it 1.54 each on average; S2's p orbital along the axis of Vzz holds 1.56 electrons, and the two across it 1.54 each on average. These counts move charge from anions to cations, so they compare only between sites with like neighbours, and to about 0.03 electron. In our tests an imbalance of under 0.2 electron followed the gradient poorly.", "The remaining notes are on the crystal's structure and ground state.", "The crystal's relaxation began in space group Cmc2_1 with 6 atoms in the primitive cell, and ended within 0.03 Å of the higher symmetry of space group P6_3mc."]}, "run_times": {"this_property": ["r²SCAN+rVV10 single point with electric field gradients (6 atoms, 300 k-points): 10 s on 4 vCPUs (AMD EPYC).", "r²SCAN+rVV10 single point (6 atoms, 300 k-points): 13 s on 4 vCPUs (AMD EPYC).", "Together these used 92 vCPU-seconds."]}}